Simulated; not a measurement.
{"formula": "KAg2MoBr8", "space_group": "P-1", "property": "electric field gradients and quadrupole couplings", "method": {"name": "r²SCAN+U+rVV10 (U = 2.7 eV on Mo)", "program": "dft", "known_error": "In our tests on 74 crystals, none a known magnet or with a U, 83 quadrupole couplings lay typically 10% from the measured ones, but small ones can be far off, and in four salts with nearly degenerate d orbitals Fe's Mössbauer splittings were mostly 1.6 to 3 times too large."}, "notes": ["The gradients are for atoms at rest. Vzz is the tensor's principal value of largest size. A coupling is the size of eQVzz/h, for the isotope's tabulated quadrupole moment Q (Stone, IAEA, INDC(NDS)-0833, 2021). A site's number counts its element's sites in the structure's order.", "The gradients are those of the magnetic state, whose order, uneven filling of the orbitals or slight distortion can give a site a gradient or an asymmetry that the structure's symmetry forbids. Where it makes a site's atoms differ, the largest is given. An NQR line leaves out the hyperfine field of that order, which would split it.", "The remaining notes are on the crystal's structure and ground state.", "r²SCAN+U+rVV10 can choose the wrong magnetic order, or give one to a crystal that really has none."], "caution": "Some of these results are doubtful; see the notes after them.", "values": {"sites": {"K": {"Vzz_1e21_V_per_m2": -1.97, "asymmetry": 0.83, "isotope": "39K", "quadrupole_coupling_size_MHz": 2.87, "highest_NQR_line_MHz": 1.59}, "Ag": {"Vzz_1e21_V_per_m2": 6.58, "asymmetry": 0.24}, "Mo": {"Vzz_1e21_V_per_m2": 5.72, "asymmetry": 0.38, "isotope": "95Mo", "quadrupole_coupling_size_MHz": 3.04, "highest_NQR_line_MHz": 0.888}, "Br1": {"Vzz_1e21_V_per_m2": -18.9, "asymmetry": 0.8, "Vzz_axis": "at 89° to its shortest bond (to Mo)", "isotope": "79Br", "quadrupole_coupling_size_MHz": 141, "highest_NQR_line_MHz": 77.5}, "Br2": {"Vzz_1e21_V_per_m2": 19.0, "asymmetry": 0.71, "Vzz_axis": "towards a neighbouring Mo", "isotope": "79Br", "quadrupole_coupling_size_MHz": 142, "highest_NQR_line_MHz": 76.5}, "Br3": {"Vzz_1e21_V_per_m2": -9.98, "asymmetry": 0.63, "Vzz_axis": "at 73° to its shortest bond (to Mo)", "isotope": "79Br", "quadrupole_coupling_size_MHz": 74.5, "highest_NQR_line_MHz": 39.6}, "Br4": {"Vzz_1e21_V_per_m2": 42.2, "asymmetry": 0.64, "Vzz_axis": "towards a neighbouring Br", "isotope": "79Br", "quadrupole_coupling_size_MHz": 315, "highest_NQR_line_MHz": 168}}}, "structure": {"cell": {"a": 6.859, "b": 6.213, "c": 8.192, "alpha": 78.77, "beta": 85.12, "gamma": 83.43}, "sites": [["K", "1a", 0, 0, 0], ["Ag", "2i", 0.4604, 0.4984, 0.7519], ["Mo", "1g", 0, 0.5, 0.5], ["Br", "2i", 0.0512, 0.5795, 0.792], ["Br", "2i", 0.1707, 0.8387, 0.3589], ["Br", "2i", 0.3448, 0.2681, 0.5235], ["Br", "2i", 0.5002, 0.7865, 0.945]], "relaxed_in": "r²SCAN+U+rVV10 (U = 2.7 eV on Mo)", "starting_structure": "a calculated one from the Alexandria database"}, "ground_state": {"method": "r²SCAN+U+rVV10", "program": "dft", "energy_above_hull_meV_per_atom": 68, "magnetic_order": "ferromagnetic", "kind_of_order_is_decided_in_this_method": false}, "notes_on_the_results": {"notes": ["By Löwdin's projections, Br1's p orbital along the axis of Vzz holds 1.93 electrons, and the two across it 1.77 each on average; Br2's p orbital along the axis of Vzz holds 1.69 electrons, and the two across it 1.87 each on average; Br4's p orbital along the axis of Vzz holds 1.54 electrons, and the two across it 1.90 each on average. These counts move charge from anions to cations, so they compare only between sites with like neighbours, and to about 0.03 electron. In our tests such counts followed large changes of a gradient, but not always those of about 10%.", "At K, Ag and Mo, a coarser mesh of k-points may change the gradient by up to a quarter, or by 0.04 × 10²¹ V/m² where it is small.", "Where the asymmetry is near 1, Vzz's sign and axis say little.", "The remaining notes are on the crystal's structure and ground state.", "The crystal's relaxation moved far from the starting structure.", "The magnetic order is undecided, since the lowest states are too close to rank with confidence.", "The electrons with a U may settle in several states, and this is the lowest that a search found in this cell.", "The crystal comes out as a metal with its U, which suits insulators: a U favours moments, and an order of charges or orbitals that would open a gap can be missed."]}, "run_times": {"this_property": ["r²SCAN+U+rVV10 single point with electric field gradients, 2 runs (12 atoms, spin-polarised): 37 s (280 k-points) and 3.5 min (560 k-points) on 16 vCPUs.", "r²SCAN+U+rVV10 single point (12 atoms, 320 k-points, spin-polarised): 2.2 min on 16 vCPUs (Intel Xeon).", "Together these used 1.7 vCPU-hours."]}}